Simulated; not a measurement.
{"formula": "Ir(SH)Se", "space_group": "P3m1", "property": "electric field gradients and quadrupole couplings", "method": {"name": "r²SCAN+rVV10", "program": "dft", "known_error": "These runs use's own PAW data, which differ from the ground state's."}, "notes": ["The gradients are for atoms at rest. Vzz is the tensor's principal value of largest size. A coupling is the size of eQVzz/h, for the isotope's tabulated quadrupole moment Q (Stone, IAEA, INDC(NDS)-0833, 2021).", "Spin–orbit coupling is left out, which can move the gradients at and beside Ir. In our tests it moved some heavy elements' by next to nothing, and Bi's in Bi₂Se₃ by over half.", "Our tests had no ²H.", "The remaining notes are on the crystal's structure and ground state.", "The gap in r²SCAN+rVV10 is typically 20 to 30% too narrow, by our tests.", "With spin–orbit coupling a gap in r²SCAN+rVV10 is usually too narrow, so it needn't be nearer the real one than the gap without."], "caution": "The crystal's structure or ground state is in some doubt; see the notes after the results.", "structure": {"cell": {"a": 3.685, "c": 5.588}, "sites": [["Ir", "1a", 0, 0, 0], ["H", "1b", "1/3", "2/3", 0.4251], ["Se", "1c", "2/3", "1/3", 0.7626], ["S", "1b", "1/3", "2/3", 0.1815]], "relaxed_in": "r²SCAN+rVV10", "starting_structure": "a calculated one from the Alexandria database"}, "values": {"sites": {"Ir": {"Vzz_1e21_V_per_m2": 13.3, "asymmetry": 0.0, "Vzz_axis": "along c", "isotope": "191Ir", "quadrupole_coupling_size_MHz": 263, "highest_NQR_line_MHz": 132}, "H": {"Vzz_1e21_V_per_m2": 1.83, "asymmetry": 0.0, "isotope": "2H", "quadrupole_coupling_size_MHz": 0.127, "highest_NQR_line_MHz": 0.095}, "Se": {"Vzz_1e21_V_per_m2": -11.2, "asymmetry": 0.0}, "S": {"Vzz_1e21_V_per_m2": 9.91, "asymmetry": 0.0, "isotope": "33S", "quadrupole_coupling_size_MHz": 16.6, "highest_NQR_line_MHz": 8.31}}}, "ground_state": {"method": "r²SCAN+rVV10", "program": "dft", "energy_above_hull_meV_per_atom": 31, "magnetic_order": "none"}, "notes_on_the_results": {"notes": ["By Löwdin's projections in the DFT code, Ir's d orbitals hold 7.91 electrons, and dxy + dx²−y² − (dxz + dyz)/2 − dz² is −0.07, with z along the axis of Vzz. These counts move charge from anions to cations, so they compare only between sites with like neighbours, and to about 0.03 electron. A positive imbalance makes Vzz more positive, but uneven p orbitals, which aren't counted, often outweigh it.", "The gradient at Ir is less sure than the known error says.", "The remaining notes are on the crystal's structure and ground state.", "The crystal's relaxation moved far from the starting structure.", "The crystal's relaxation began in space group Cm with 4 atoms in the primitive cell, and ended within 0.03 Å of the higher symmetry of space group P3m1."]}, "run_times": {"this_property": ["r²SCAN+rVV10 single point with electric field gradients (4 atoms, 576 k-points): 39 s on 4 vCPUs (Intel Xeon).", "r²SCAN+rVV10 single point (4 atoms, 576 k-points): 42 s on 4 vCPUs (Intel Xeon).", "Together these used 5.4 vCPU-minutes."]}}